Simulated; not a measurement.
{"material": "amorphous SiO₂/largely crystalline HfO₂ with an oxide layer of Al, at 10.9×10¹⁴ cations/cm²", "family": "thinner and thicker dipole layers between amorphous silica and largely crystalline hafnia", "design": {"dopant": "Al", "codopant": null, "share": 50, "cations": 12}, "added_cations_1e14_per_cm2": {"Al": 10.88}, "method": "Learned potentials made this structure. NEP89 quenched the two films, and PET-MAD relaxed them, and then, with every mass set to 25 u, melted the middle of the stack at 5000 K, held it at 3200 K for 4.5 ps, cooled it to 1400 K in 9 ps and then to 100 K, and relaxed it. r²SCAN at 500 eV (PAW, Γ point, dipole correction) then relaxed it for up to 12 steps, towards 0.12 eV/Å. Atoms tagged 0 stayed where the potentials put them, and those tagged 2 moved as one body. The undoped stacks' and crystalline oxides' values were calculated beforehand in the DFT code, with the same PAW files. A threshold shift is the vacuum step of a blank, which is the same stack with a layer of HfO₂, less this stack's. The blank's layer has as many cations as this one. What HSE06 adds to the blank is taken from a blank with eight. No cell was tested for whether bonds still join the silica to the hafnia.", "check_against_measurements": "At this dose the method failed its check. With La, Al and Y, mean shifts from the blank were 0.37 V off, where predicting no shift gives 0.29, though the three came out in the measured order. From the stack with no layer, which wasn't the check's zero, they were 0.20 V off. The measured values were interpolated or scaled from other doses, and the other elements and quantities are unchecked at this one. Measured with Al alone, in other stacks: +40 mV for each 10¹⁴/cm² (Suarez-Segovia et al., IEEE Electron Device Letters), and +0.12 V for 0.56 nm of its oxide (Zheng et al., IEEE Transactions on Electron Devices, 2022).", "limits": "There is no silicon channel, gate metal or fixed charge, and the layer was put at the interface by hand. The potentials have no explicit long-range electrostatics. PET-MAD's energies favour large dipoles more than r²SCAN's do, so it probably exaggerates differences between layers. The slab's free faces can set its gap. The melt's height is fixed by an assumed volume for each oxide, which the added thickness mostly repeats.", "note": "This is one small glass. Its step scatters from glass to glass by 0.6 to 1.2 V, depending on the layer, so only the mean of many is a prediction. A state's shares are as the DFT code divides it among the atoms, and another division would give other shares.", "zero_of_the_shifts": "The blank only adds HfO₂ to HfO₂, which should shift nothing, yet its vacuum step lies 0.41 ± 0.05 V from that of the stack with no layer, for an unknown cause. So the zero of these shifts is unsure by about that much, and those from the blank were mostly more negative than the measured ones.", "threshold_shift_of_all_cells_V": {"mean": 0.295, "standard_error": 0.088, "cells": 125, "mean_from_the_stack_with_no_layer": 0.718}, "r2SCAN": {"vacuum_step_hafnia_less_silica_eV": -1.269, "slab_gap_eV": 4.293, "highest_filled_state_shares": {"O": 0.96, "Si": 0.0, "Hf": 0.04, "Al": 0.0}, "lowest_empty_state_shares": {"O": 0.49, "Si": 0.01, "Hf": 0.46, "Al": 0.03}, "threshold_shift_V": -0.662, "largest_force_left_eV_per_angstrom": 0.101, "dopants": {"Al": {"effective_coordination_number": 4.2, "oxygen_bond_angstrom": 1.796, "share_of_its_oxygens_on_Si": 0.26, "share_of_its_oxygens_on_Hf": 0.6}}, "Si_O_Si_bridges": 43, "oxygens_on_one_Si": 10, "O_O_bonds": 0}, "structure_from_the_learned_potentials": {"cell_angstrom": [10.5, 10.5, 29.0], "elements": "O O O Si O Si O Si O O O Si Si O Si O Si O O Si O O O Si Si O O O Si Si O Si O Si O Si O Si O Si O O Si O Si O O O O Si O O O O O O O O O O Si O Si O Si O O O O O Si O O O O O Hf O Hf Hf Hf Hf O O O O Hf O O Hf O O Hf O O Hf O O Hf O O O Hf O O O O Hf O Hf Hf O O O Hf O Hf O Hf O Hf O O Hf O O O O O O O O O O Hf Hf O Hf O Hf O O Hf O O O Al Al O O Al O O O Al O Al O Al Al O Al O O O O Al O Al Al Al O O O", "tags": "000101100101110000010110110111000110101010011011010010101100001101010001111121112211212122222212221121112121221222111212111222212112112122122112111111111111111111111111111111", "positions_angstrom": [[5.747, 2.725, 7.405], [1.735, 3.892, 5.436], [0.318, 4.396, 7.583], [6.319, 3.03, 8.859], [6.294, 5.914, 7.265], [4.972, 3.881, 11.267], [1.908, 5.274, 12.477], [0.259, 4.372, 5.956], [9.318, 0.576, 5.175], [7.876, 5.822, 12.021], [5.131, 6.697, 5.169], [9.608, 9.7, 10.366], [0.541, 5.0, 9.156], [8.568, 4.008, 16.831], [8.843, 1.992, 5.835], [10.344, 5.91, 5.552], [7.461, 5.685, 8.367], [9.013, 8.357, 5.815], [1.593, 8.544, 7.539], [6.638, 9.216, 10.749], [6.5, 4.325, 5.214], [5.546, 9.06, 9.587], [10.017, 1.628, 14.241], [5.953, 2.95, 5.816], [1.493, 7.999, 9.046], [6.52, 0.075, 11.672], [3.918, 0.04, 8.402], [9.784, 5.354, 10.209], [9.466, 5.605, 11.833], [4.181, 8.954, 8.758], [9.634, 3.344, 5.345], [9.035, 6.769, 6.017], [1.346, 0.962, 8.207], [1.941, 3.888, 11.659], [1.436, 4.002, 10.086], [6.416, 5.857, 5.636], [0.259, 8.674, 9.832], [2.049, 9.017, 6.056], [6.854, 1.764, 9.713], [10.226, 0.905, 8.238], [6.957, 6.461, 9.686], [4.352, 7.884, 7.508], [3.193, 3.701, 6.164], [1.334, 6.402, 8.975], [6.6, 6.404, 11.265], [0.735, 9.336, 5.199], [2.944, 8.408, 9.684], [6.594, 5.876, 16.535], [9.304, 1.963, 7.404], [6.948, 1.647, 11.347], [8.743, 6.346, 7.589], [9.842, 10.011, 7.511], [1.246, 2.664, 12.414], [4.4, 3.028, 5.251], [6.37, 7.949, 11.76], [3.531, 5.275, 6.646], [5.128, 3.756, 9.661], [3.5, 3.49, 11.652], [7.236, 1.981, 5.5], [2.794, 10.474, 6.164], [9.833, 9.723, 5.911], [7.792, 6.409, 5.061], [9.275, 0.327, 14.965], [8.345, 1.999, 11.993], [3.943, 6.858, 6.272], [9.764, 0.702, 9.754], [7.516, 4.09, 8.684], [10.207, 6.915, 12.501], [2.828, 7.73, 5.458], [3.059, 2.506, 7.287], [2.815, 0.906, 7.516], [8.109, 9.151, 10.074], [2.762, 8.99, 15.735], [4.239, 5.161, 18.519], [6.962, 8.145, 18.278], [5.73, 2.461, 20.324], [0.482, 5.562, 23.508], [9.193, 2.656, 20.253], [7.134, 2.31, 16.292], [2.27, 4.277, 18.813], [2.234, 8.226, 22.404], [7.481, 5.562, 23.508], [9.251, 0.174, 19.348], [3.952, 7.901, 18.014], [7.483, 6.814, 21.925], [2.305, 5.58, 20.308], [9.232, 8.225, 22.406], [9.224, 0.417, 16.558], [7.48, 4.09, 22.12], [5.729, 2.975, 22.41], [0.481, 9.341, 22.121], [9.23, 4.414, 23.936], [7.483, 0.31, 23.514], [7.48, 1.564, 21.933], [10.35, 5.025, 19.267], [0.482, 0.309, 23.515], [5.736, 9.663, 23.936], [2.232, 4.412, 23.938], [2.566, 7.117, 16.473], [2.126, 0.33, 20.192], [7.484, 9.343, 22.117], [5.812, 0.071, 19.358], [3.954, 6.764, 19.796], [7.731, 0.638, 14.495], [5.727, 1.606, 23.887], [4.424, 9.969, 13.678], [2.23, 6.854, 23.876], [8.654, 4.134, 18.824], [5.732, 6.857, 23.878], [3.98, 5.562, 23.506], [5.374, 9.359, 17.76], [3.978, 4.089, 22.118], [9.23, 9.661, 23.939], [9.233, 1.604, 23.887], [0.545, 6.837, 19.737], [9.168, 7.701, 20.232], [0.49, 1.498, 19.749], [2.229, 1.602, 23.889], [6.052, 10.023, 14.642], [5.729, 4.416, 23.932], [4.041, 1.416, 19.812], [2.22, 2.829, 20.331], [0.902, 6.849, 15.104], [2.23, 2.972, 22.413], [0.481, 6.814, 21.923], [3.982, 6.815, 21.923], [2.234, 9.66, 23.934], [5.648, 3.456, 16.401], [9.234, 6.855, 23.88], [6.232, 8.522, 15.869], [0.943, 0.245, 17.964], [0.481, 1.562, 21.931], [1.664, 6.087, 17.911], [2.395, 8.128, 20.203], [9.23, 2.974, 22.412], [2.312, 1.464, 17.101], [3.979, 1.563, 21.931], [5.734, 8.226, 22.404], [3.521, 10.453, 18.169], [3.984, 0.309, 23.514], [3.986, 9.342, 22.12], [0.976, 2.733, 18.096], [7.453, 1.182, 19.882], [0.482, 4.089, 22.121], [0.673, 8.487, 18.459], [8.496, 6.611, 15.207], [1.235, 6.574, 13.309], [2.089, 9.507, 18.984], [5.901, 2.739, 11.966], [9.758, 4.355, 12.803], [2.85, 9.414, 14.051], [9.902, 9.32, 14.506], [3.564, 2.592, 18.194], [7.474, 5.543, 19.306], [9.863, 9.716, 17.872], [3.816, 5.812, 15.875], [9.861, 7.676, 15.394], [5.704, 7.688, 20.342], [7.866, 5.005, 15.556], [5.048, 5.05, 16.876], [5.78, 0.532, 16.354], [1.31, 1.73, 13.82], [1.609, 0.051, 13.492], [2.188, 2.021, 15.284], [7.517, 2.28, 18.265], [9.803, 9.846, 11.931], [7.469, 7.466, 16.676], [7.776, 3.487, 14.573], [8.939, 2.919, 13.311], [7.43, 7.193, 19.912], [0.482, 9.274, 12.972], [5.362, 5.425, 11.639], [9.145, 8.293, 16.892], [1.918, 8.191, 13.084]]}, "structure_after_r2SCAN": {"cell_angstrom": [10.5, 10.5, 29.0], "elements": "O O O Si O Si O Si O O O Si Si O Si O Si O O Si O O O Si Si O O O Si Si O Si O Si O Si O Si O Si O O Si O Si O O O O Si O O O O O O O O O O Si O Si O Si O O O O O Si O O O O O Hf O Hf Hf Hf Hf O O O O Hf O O Hf O O Hf O O Hf O O Hf O O O Hf O O O O Hf O Hf Hf O O O Hf O Hf O Hf O Hf O O Hf O O O O O O O O O O Hf Hf O Hf O Hf O O Hf O O O Al Al O O Al O O O Al O Al O Al Al O Al O O O O Al O Al Al Al O O O", "tags": "000101100101110000010110110111000110101010011011010010101100001101010001111121112211212122222212221121112121221222111212111222212112112122122112111111111111111111111111111111", "positions_angstrom": [[5.747, 2.725, 7.405], [1.735, 3.892, 5.436], [0.318, 4.396, 7.583], [6.33, 3.021, 8.848], [6.294, 5.914, 7.265], [5.025, 3.806, 11.269], [1.943, 4.974, 12.352], [0.259, 4.372, 5.956], [9.318, 0.576, 5.175], [7.94, 5.726, 11.989], [5.131, 6.697, 5.169], [9.604, 9.629, 10.323], [0.607, 4.931, 9.136], [8.729, 3.555, 16.556], [8.843, 1.992, 5.835], [10.344, 5.91, 5.552], [7.461, 5.685, 8.367], [9.013, 8.357, 5.815], [1.593, 8.544, 7.539], [6.657, 9.147, 10.708], [6.5, 4.325, 5.214], [5.528, 8.987, 9.596], [10.133, 1.274, 14.04], [5.953, 2.95, 5.816], [1.511, 7.948, 9.028], [6.524, 0.01, 11.608], [3.918, 0.04, 8.402], [9.85, 5.252, 10.181], [9.517, 5.451, 11.794], [4.17, 8.95, 8.754], [9.634, 3.344, 5.345], [9.035, 6.769, 6.017], [1.346, 0.962, 8.207], [2.003, 3.614, 11.522], [1.5, 3.85, 9.968], [6.416, 5.857, 5.636], [0.254, 8.584, 9.804], [2.049, 9.017, 6.056], [6.842, 1.71, 9.638], [10.226, 0.905, 8.238], [6.962, 6.435, 9.702], [4.352, 7.884, 7.508], [3.193, 3.701, 6.164], [1.397, 6.343, 8.985], [6.644, 6.328, 11.286], [0.735, 9.336, 5.199], [2.938, 8.396, 9.68], [6.697, 5.418, 16.259], [9.304, 1.963, 7.404], [6.992, 1.567, 11.262], [8.743, 6.346, 7.589], [9.842, 10.011, 7.511], [1.277, 2.368, 12.219], [4.4, 3.028, 5.251], [6.466, 7.896, 11.78], [3.531, 5.275, 6.646], [5.161, 3.76, 9.661], [3.576, 3.263, 11.587], [7.236, 1.981, 5.5], [2.794, 10.474, 6.164], [9.833, 9.723, 5.911], [7.792, 6.409, 5.061], [9.406, -0.063, 14.732], [8.448, 1.818, 11.799], [3.943, 6.858, 6.272], [9.801, 0.64, 9.755], [7.516, 4.09, 8.684], [10.303, 6.755, 12.462], [2.828, 7.73, 5.458], [3.059, 2.506, 7.287], [2.815, 0.906, 7.516], [8.101, 9.109, 9.984], [2.911, 8.606, 15.492], [4.36, 4.657, 18.224], [7.058, 7.649, 17.999], [5.842, 1.942, 20.043], [0.607, 5.006, 23.228], [9.334, 2.144, 19.978], [7.254, 1.848, 16.028], [2.36, 3.775, 18.539], [2.358, 7.67, 22.123], [7.606, 5.006, 23.228], [9.355, -0.333, 19.082], [4.094, 7.422, 17.747], [7.608, 6.259, 21.644], [2.439, 5.051, 20.05], [9.356, 7.67, 22.126], [9.349, 0.023, 16.325], [7.605, 3.535, 21.84], [5.854, 2.419, 22.13], [0.606, 8.785, 21.84], [9.355, 3.858, 23.655], [7.608, -0.246, 23.234], [7.604, 1.008, 21.652], [10.561, 4.493, 18.948], [0.607, -0.247, 23.234], [5.861, 9.107, 23.656], [2.356, 3.856, 23.658], [2.741, 6.703, 16.245], [2.249, -0.193, 19.925], [7.609, 8.787, 21.837], [5.952, -0.425, 19.057], [4.074, 6.239, 19.51], [7.865, 0.205, 14.252], [5.851, 1.051, 23.607], [4.517, 9.651, 13.444], [2.355, 6.299, 23.596], [8.835, 3.622, 18.532], [5.856, 6.302, 23.598], [4.105, 5.006, 23.226], [5.503, 8.896, 17.456], [4.103, 3.533, 21.838], [9.354, 9.105, 23.658], [9.358, 1.049, 23.607], [0.683, 6.33, 19.458], [9.293, 7.167, 19.945], [0.623, 0.983, 19.48], [2.354, 1.046, 23.609], [6.183, 9.576, 14.337], [5.854, 3.861, 23.652], [4.157, 0.906, 19.522], [2.336, 2.306, 20.048], [1.024, 6.473, 14.953], [2.354, 2.416, 22.133], [0.606, 6.258, 21.643], [4.107, 6.259, 21.643], [2.359, 9.104, 23.654], [5.762, 2.985, 16.13], [9.359, 6.3, 23.6], [6.353, 8.062, 15.554], [1.067, -0.259, 17.698], [0.606, 1.006, 21.651], [1.858, 5.644, 17.666], [2.515, 7.607, 19.917], [9.354, 2.418, 22.132], [2.426, 0.954, 16.815], [4.103, 1.007, 21.651], [5.859, 7.67, 22.124], [3.649, 9.949, 17.907], [4.109, -0.246, 23.234], [4.111, 8.786, 21.84], [1.086, 2.215, 17.818], [7.573, 0.693, 19.596], [0.606, 3.533, 21.841], [0.786, 7.994, 18.187], [8.635, 6.171, 14.993], [1.357, 6.274, 13.203], [2.207, 9.001, 18.716], [6.021, 2.699, 11.922], [9.813, 4.168, 12.711], [2.947, 9.082, 13.814], [10.061, 8.93, 14.326], [3.667, 2.082, 17.906], [7.661, 5.027, 19.004], [9.974, 9.255, 17.612], [3.943, 5.384, 15.586], [9.967, 7.28, 15.176], [5.835, 7.129, 20.064], [7.987, 4.566, 15.323], [5.162, 4.577, 16.587], [5.925, 0.06, 16.07], [1.406, 1.334, 13.568], [1.682, -0.332, 13.196], [2.324, 1.574, 15.013], [7.648, 1.817, 17.993], [9.786, 9.639, 11.896], [7.57, 7.009, 16.397], [7.878, 3.074, 14.335], [9.121, 2.625, 13.139], [7.557, 6.666, 19.619], [0.538, 8.84, 12.73], [5.401, 5.354, 11.682], [9.223, 7.889, 16.646], [2.056, 7.836, 12.872]]}, "run_times": ["melt and quench of 2 cells with the learned potential PET-MAD, 64 runs (174 atoms): 3,056 to 6,190 s each on 4 vCPUs (AMD EPYC).", "r²SCAN relaxation, 128 runs (174 atoms): 103 to 1,002 s each on 16 vCPUs (AMD EPYC, Intel Xeon).", "HSE06 single point, 4 runs (174 atoms): 357 to 930 s each on 16 vCPUs (AMD EPYC, Intel Xeon)."]}